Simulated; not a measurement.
{"film": "amorphous In–Zn oxide (In:Zn = 1:1)", "defect": "an oxygen vacancy", "method": "Plane-wave PAW DFT in VASP 6.6.1, with the potentials In_d, Ga_d_GW, Zn, O and H, at 450 eV, in a periodic amorphous cell of about 72 metal atoms, made self-consistent at the one k-point (¼, ¼, ¼). Each run begins with a rough one in PBEsol, which in a charged cell gives a BRMIX warning, as it starts from neutral atoms. Every run is a single point at a structure that r²SCAN relaxed in our DFT code, in a cell that a learned potential had quenched. A defect's structure is a minimum from a search about one site. It needn't be the lowest there, nor its charge the stable one. The cell has one defect for about 100 O, and a uniform background cancels any charge. Its O are matched to the perfect film's by the least movement, which also names any vacant site, and a distance from the defect is from the nearest of that site and its H. r²SCAN and LAK are meta-GGAs, and HSE06 is a screened hybrid. A shift is a core electron's binding energy, as XPS sees it, less its element's mean in the perfect cell. An initial-state shift has no hole, and is that of the depth of r²SCAN's 1s level, for the metals too. A shift with the hole comes from the cost in total energy of taking an electron from one atom's O 1s, In 3d, Ga 2p or Zn 2p shell and out of the cell, while the valence electrons relax, without spin, and the atoms and the other core electrons are held. That cost less the 1s level's depth is set against its mean over eight O, or two atoms of that metal, drawn at random from the perfect cell, and the difference is added to the initial-state shift. A defect's cell is aligned with the perfect one on the levels of the half of the atoms that lie furthest from the defect. The atoms described are any hydroxyl's O, the nearest metal to any H on metal and, where electrons are trapped, the nearby metal or pair of metals whose spheres gain most s electrons in r²SCAN. Beside an H, those must also match the metals that hold the electrons in our DFT code. If that leaves no O or no metal, the most changed one is added, which is that within 4 Å whose 1s level the defect moves most, up or down. In, Ga and Zn count as bonded to O within 2.65, 2.35 and 2.5 Å, and to H within 2.45, 2.2 and 2.25, and H to O within 1.3.", "film's_making": "The film is modelled by 7 cubic, periodic and stoichiometric cells of 162 atoms, with no surface and no hydrogen of their own. A learned potential cooled each from a melt, at 10 K/ps from 1,900 to 700 K, at no pressure. 5 more of this film's cells were dropped for beginning to crystallise. r²SCAN relaxed the cells to zero pressure, though a cube keeps a shear stress of about 1 GPa, and aged them: it put a vacancy (neutral, and +2) or a proton at each O, or a hydride beside each metal atom, relaxed, undid that and relaxed again, and kept any form that was over 0.04 eV lower with no O–O or metal–metal bond. A wider search can still find lower ones. A sputtered or ALD film isn't made so, and its structure may differ.", "known_errors": "An initial-state shift can have the wrong sign beside a defect: in our first 450 or so defects, r²SCAN's hole added 0.4 to 1.0 eV at a hydroxyl, and took 0.3 to 1.0 eV from a metal with trapped electrons, 0.2 ± 0.1 from a hydride's metal and 0.1 ± 0.2 from an O beside a vacancy. Beside a charged defect that was alone, with no free carriers, the shifts would be roughly 0.2 eV higher for each positive charge and lower for each negative one, which can be 100% of them, and that isn't added. The few drawn atoms leave the zero of the shifts with a hole unsure by about 0.04 eV, or 8% of a shift of 0.5 eV. In five defects' cells, a cutoff of 600 eV or four k-points moved r²SCAN's shifts by at most 0.01 eV, or 2% of their mean size. Between gases, such shifts were within about 5% of those of PySCF with all electrons, though each metal had only two or three gases. No larger cell was tried, and no second code has repeated a film.", "lab_check": "Against hydroxyls' measured O 1s shifts in eight crystalline hydroxides and oxyhydroxides, r²SCAN's were 14% (0.16 eV) off on average, mostly too small, which passes our bar of 25%. LAK's and HSE06's were 12% off. In amorphous InGaZnO₄, ZnGa₂O₄ and ZnAl₂O₄, seven separations of O 1s from a metal's line, less the same in that metal's own oxide, were 92% (0.23 eV) off in r²SCAN, which misses that bar, though the sources themselves scatter by 0.1 to 0.3 eV. The shifts of metal–metal bonds in GaSe and InSe had the right sign and were 33% too small, but are too few for a test. No shift at a vacancy or a hydride was checked.", "series": "XPS shifts: oxygen vacancies in amorphous In–Zn oxide (In:Zn = 1:1)", "cell": {"name": "cell 5, site 127", "atoms_with_no_defect": "In36 Zn36 O90", "side_Å": 12.79, "film's_density_g/cm³": 6.32}, "charge": "0", "metals_about_the_vacant_site_in_the_perfect_film": "InZn2", "atoms_within_4_Å_of_the_defect_or_described_below,_by_their_numbers_in_this_cell,_xyz_in_Å": "the vacant site: 0.00 0.00 0.00; In 12: 0.52 0.47 0.99; Zn 51: -0.72 1.06 -1.21; Zn 55: 0.38 -1.33 -1.15; O 98: 0.53 -1.18 2.26; O 149: 2.12 -1.79 -0.14; O 151: -0.44 2.12 1.87; O 76: 2.49 1.18 0.90; O 110: -0.46 -2.92 -0.25; O 124: 0.66 2.70 -1.07; O 132: -2.48 -1.34 1.45; In 32: 1.01 -2.97 1.35; O 152: -0.67 1.26 -3.13; O 81: -2.40 2.20 -1.16; Zn 49: 3.43 -0.45 0.52; O 100: 0.58 -1.71 -3.02; Zn 40: 2.50 2.69 -0.27; In 3: -1.30 -1.52 3.21", "atoms": [{"line": "O 1s of atom 151", "is": "the most changed O within 4 Å", "neighbours_(and_how_many_O_each_metal_has)": "Zn at 1.95 Å (4 O), Zn at 1.96 Å (4 O), In at 2.10 Å (3 O), In at 2.51 Å (5 O)", "from_the_defect_Å": 2.86, "in_the_perfect_film": "Zn at 1.89 Å (4 O), Zn at 1.96 Å (5 O), In at 2.06 Å (5 O)", "moved_from_there_Å": 0.43, "initial-state_shift_in_r²SCAN_eV": 0.13, "of_which_the_change_from_the_perfect_film_eV": 0.49, "shift_with_the_hole_eV": {"r²SCAN": 0.03, "LAK": 0.03, "HSE06": 0.01}}, {"line": "In 3d of atom 12", "is": "a metal with a share of the trapped electrons", "neighbours": "O at 2.08, 2.09 and 2.10 Å; nearest metal Zn at 2.60 Å", "from_the_defect_Å": 1.22, "in_the_perfect_film": "O at 2.06, 2.09, 2.16, 2.17 and 2.31 Å; nearest metal Zn at 3.04 Å", "moved_from_there_Å": 0.87, "s_electrons_gained_in_r²SCAN": 0.1, "initial-state_shift_in_r²SCAN_eV": 0.13, "of_which_the_change_from_the_perfect_film_eV": 0.28, "shift_with_the_hole_eV": {"r²SCAN": -0.2, "LAK": -0.28, "HSE06": -0.24}}, {"line": "Zn 2p of atom 51", "is": "a metal with a share of the trapped electrons", "neighbours": "O at 1.93, 2.03 and 2.15 Å; nearest metal In at 2.60 Å", "from_the_defect_Å": 1.76, "in_the_perfect_film": "O at 1.84, 1.98, 1.99 and 2.06 Å; nearest metal Zn at 2.80 Å", "moved_from_there_Å": 0.27, "s_electrons_gained_in_r²SCAN": 0.06, "initial-state_shift_in_r²SCAN_eV": 1.04, "of_which_the_change_from_the_perfect_film_eV": 1.27, "shift_with_the_hole_eV": {"r²SCAN": 0.29, "LAK": 0.25, "HSE06": 0.26}}], "other_atoms_within_4_Å": {"columns": "the atom (and its neighbours), its distance from the defect in Å, its initial-state shift in r²SCAN, and the change in that from the perfect film, in eV", "rows": ["Zn 55 (3 O, was 4 O) 1.80 0.71 1.00", "O 98 (In3, was In3Zn) 2.60 -0.22 -0.28", "O 149 (InZn3) 2.77 0.03 0.05", "O 76 (InZn2, was In2Zn2) 2.90 -0.37 -0.42", "O 110 (In2Zn2) 2.97 0.19 0.12", "O 124 (InZn3) 2.98 -0.32 0.01", "O 132 (In3) 3.17 -0.24 -0.01", "In 32 (5 O) 3.41 0.06 0.03", "O 152 (InZn3) 3.43 -0.15 0.21", "O 81 (In3Zn) 3.46 0.35 0.01", "Zn 49 (4 O) 3.50 -0.13 -0.31", "O 100 (InZn2) 3.52 -0.25 -0.04", "Zn 40 (4 O) 3.69 -0.13 -0.07", "In 3 (6 O) 3.78 -0.07 -0.28"]}, "initial-state_shifts_in_r²SCAN_of_the_cell's_89_O": {"mean_change_from_the_perfect_film_of_the_10_within_4_Å_eV": 0.01, "greatest_eV": {"here": 0.6, "at_the_same_sites_in_the_perfect_film": 0.53}, "number_over_+0.8_eV": {"here": 0, "at_the_same_sites_in_the_perfect_film": 0}}, "mean_seconds_for_one_hole_on_16_vCPUs,_with_the_last_two_starting_from_r²SCAN's_orbitals": {"the start in PBEsol": 193, "r²SCAN": 370, "LAK": 351, "HSE06": 1968}, "run_times": ["r²SCAN ground state, with core levels and field gradients, in VASP, 2 runs (161 to 162 atoms): 509 to 1,143 s each on 16 vCPUs (AMD EPYC, Intel Xeon).", "single points with a core hole in r²SCAN, then LAK, then HSE06, in VASP, 3 runs (161 atoms): 2,149 to 3,966 s each on 16 vCPUs (AMD EPYC).", "LAK ground state, with core levels and field gradients, in VASP (161 atoms): 986 s on 16 vCPUs (AMD EPYC).", "HSE06 ground state, with core levels and field gradients, in VASP (161 atoms): 2,576 s on 16 vCPUs (AMD EPYC)."]}